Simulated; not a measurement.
{"formula": "La2Pd3ZnSb4", "space_group": "P-4m2", "property": "optical response and colour of a metal", "method": {"name": "r²SCAN", "program": "dft", "known_error": "In our tests on 21 metals, its reflectance near 633 nm missed the measured one by 4 percentage points in the median, but by 19 to 28 in copper, TiN and AuAl₂, and in an earlier test by 38 in VN."}, "notes": ["The spectrum is that of independent particles, without local fields or spin–orbit coupling. The free electrons' damping isn't calculated, but taken as 0.1 eV. The transitions between bands are smeared by 0.1 eV, and their lifetimes, which would smooth peaks and dips, are left out.", "A reflectance is a flat surface's at normal incidence, and the colour is that of its mirror reflection in daylight. They and ε are means over polarisations. The film is free-standing and has that mean ε, and the sunlight is AM1.5G. The sphere is far smaller than the wavelength, and a value for a range is a mean over photon energy.", "r²SCAN misplaces the f levels of La, so the transitions from or to them are unreliable.", "The lowest plasmon is taken as the first energy at which ε₁ rises through zero with an ε₂ under 2, or under 5 if that zero is sharp. The strongest peak of energy loss can lie far higher. Over 8 eV ε₁ often grazes zero, so the plasmon can be many eV wide, and another zero could have counted. Its energy hasn't been tested against measurement."], "structure": {"cell": {"a": 4.556, "c": 11.14}, "sites": [["La", "2g", 0, 0.5, 0.2443], ["Pd", "1a", 0, 0, 0], ["Pd", "2g", 0, 0.5, 0.6323], ["Zn", "1b", 0.5, 0.5, 0], ["Sb", "1c", 0.5, 0.5, 0.5], ["Sb", "1d", 0, 0, 0.5], ["Sb", "2g", 0, 0.5, 0.8658]], "relaxed_in": "r²SCAN", "starting_structure": "a calculated one from the Alexandria database"}, "values": {"unscreened_plasma_energy_of_free_electrons_eV": 3.08, "least_unscreened_plasma_energy_over_polarisations_eV": 1.48, "polarisation_of_plasmon_and_onset": "across c", "lowest_plasmon_eV": 13.42, "interband_onset_eV": null, "reflectance_percent": {"450 nm": 51, "550 nm": 50, "633 nm": 50, "650 nm": 50}, "permittivity_at_633_nm": {"ε1": 4.5, "ε2": 20}, "interband_ε2": {"0.5 eV": 52, "0.75 eV": 25, "1 eV": 19, "1.25 eV": 20, "1.5 eV": 20, "2 eV": 20, "3 eV": 13, "5 eV": 8.9}, "colour_CIELAB": {"L*": 76, "a*": 1, "b*": 0, "C*": 1}, "sunlight_absorbed_by_an_opaque_piece_percent": 47, "daylight_through_a_10_nm_film_percent": 24, "width_of_hyperbolic_range_eV": 0.0, "absorption_of_a_small_sphere_in_water_um2_per_um3": {"400 to 700 nm": 15, "700 to 1350 nm": 6.1}, "mean_interband_ε2_from_800_to_2500_nm": 24}, "ground_state": {"method": "r²SCAN", "program": "dft", "energy_above_hull_meV_per_atom": 69, "magnetic_order": "none"}, "notes_on_the_results": {"notes": ["The free electrons' plasma energy is 3.08 eV (3.6 across c and 1.5 along c). The plasmon is given for light polarised across c, where the crystal conducts best. That polarisation's ε₁ first rises through zero at 1.42 eV, but with an ε₂ of 17 that is too damped to count as a plasmon. The lowest zero that is sharp, or has little loss, is the plasmon at 13.42 eV.", "For light polarised across c, the ε₂ of the transitions between bands is already over 1 at 0.3 eV, the lowest energy that is looked at, so no onset is given. A clear window, in which it stays under 1 just above the plasmon, is looked for only where the plasmon lies under 5 eV.", "The absorption of a small sphere of it in water has no strong, clear peak between 0.5 and 5 eV, but rises to 54 μm² per μm³ by 5 eV. The sphere's plasmon needs ε₁ near −3.5 and a small ε₂.", "From 0.3 eV, the lowest energy that is looked at, to 1.41 eV, ε₁ is negative for one polarisation and positive for another, and that is the widest of several such stretches. But to count as hyperbolic it has to be larger in size than ε₂ in both, and no such range is 0.05 eV wide. Within that stretch it comes nearest at 0.71 eV, where ε is −34 + 36i across c and 16 + 16i along c."]}, "run_times": {"this_property": ["r²SCAN single point with independent-particle optics (10 atoms, 256 k-points, 128-point k-mesh for the optics, 179 bands, k·p interpolation between the k-points): 1.9 min on 4 vCPUs (AMD EPYC)."]}}